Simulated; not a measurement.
{"formula": "CuAsO2", "space_group": "P-1", "property": "Bader charges", "method": {"name": "r²SCAN+rVV10, with Bader's analysis of the density", "program": "our DFT code", "known_error": "In our tests on over 100 crystals, our DFT code's and VASP's mean charges of an element differed by 0.01 e in the median, and by about 0.3 e at most, in perchlorates, where our DFT code's match a calculation with all the electrons."}, "notes": ["A Bader charge is not an oxidation state: in a salt it's usually smaller, and in an alloy it also counts how the atoms share the space.", "Our own script averages the atoms' charges, and gives any maximum of the density on a bond between two like atoms of a non-metal or metalloid to those atoms.", "The remaining notes are on the crystal's structure and ground state.", "r²SCAN binds monovalent Cu in oxides too weakly against divalent Cu and the metal, by about 0.1 eV for each Cu atom in our test against measurement. So it makes Cu₂O unstable against CuO and Cu, though the real one is stable.", "r²SCAN+rVV10 puts Cu's and Ag's filled d levels too high, so such a compound's gap is typically 0.8 to 1.5 eV too narrow, and can close."], "values": {"mean_charges_e": {"Cu": 0.64, "As": 1.75, "O": -1.19}, "mean_basin_volumes_Å3": {"Cu": 14.8, "As": 14.8, "O": 12.5}}, "structure": {"cell": {"a": 4.616, "b": 5.132, "c": 5.552, "alpha": 61.77, "beta": 71.4, "gamma": 75.54}, "sites": [["Cu", "2i", 0.0626, 0.2171, 0.0415], ["As", "2i", 0.3737, 0.3203, 0.4176], ["O", "2i", 0.2634, 0.895, 0.6514], ["O", "2i", 0.3969, 0.3174, 0.7387]], "relaxed_in": "r²SCAN+rVV10", "starting_structure": "a calculated one from the Alexandria database"}, "ground_state": {"method": "r²SCAN+rVV10", "program": "our DFT code", "energy_above_hull_meV_per_atom": 117, "magnetic_order": "none"}, "run_times": {"this_property": ["Our DFT code, r²SCAN+rVV10 single point with Bader charges (8 atoms, 336 k-points): 11 s on 16 vCPUs (AMD EPYC)."]}}